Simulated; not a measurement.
{"formula": "Rh7Bi", "space_group": "Fm-3m", "property": "relaxed structure and formation energy", "method": {"name": "r²SCAN", "program": "dft", "known_error": "On alloys and other crystals with few anions or none in our tests, it missed measured formation enthalpies by 0.05 eV per atom and volumes by 1.5% on average. Its competing phases and elements may have used any of our builds. Put on one zero, their energies agreed within 0.13 meV per atom in nine of ten, but about one magnetic run in fifty ended in another state."}, "notes": ["A learned potential took the relaxation's first steps, and DFT finished it. No distortion of lower symmetry was looked for, except any that an order of spins or orbitals brings, so the crystal may be unstable against one.", "The values with spin–orbit coupling rest on a further run, with no atom moved. All the others leave it out. In our tests on four compounds of Pb, formation energies lay 0.12 eV per atom below measured enthalpies on average without the coupling, and 0.03 below with it.", "The hull is built from a list of measured and predicted phases of these elements, in the same method. Most of those were relaxed by a learned potential and then loosely by DFT, which in a few left the potential's cell as it was.", "In our tests the cohesive energies of 22 transition metals missed by 0.4 eV per atom on average, and a compound carries its elements' errors in proportion.", "Without spin–orbit coupling, which lowers free atoms of Tl, Pb, Bi and Po, the cohesive energy is too high.", "The states at the Fermi level are averaged over about 0.1 eV.", "A label such as Rh1 counts that element's sites, in the structure's order.", "The formation energy is relative to fcc Rh and rhombohedral Bi.", "Our list of phases has no other structure of this formula, so none was compared."], "values": {"formation_energy_eV_per_atom": 0.043, "energy_above_hull_meV_per_atom": 91, "cohesive_energy_eV_per_atom": 5.0, "band_gap_eV": 0.0, "states_at_fermi_level_per_eV_per_atom": 1.06, "unenhanced_sommerfeld_coefficient_mJ_per_K2_per_mol_of_atoms": 2.51, "density_g_per_cm3": 13.01, "volume_Å3_per_atom": 14.83, "magnetic_order": "none", "formation_energy_with_spin_orbit_eV_per_atom": 0.075, "band_gap_with_spin_orbit_eV": 0.0, "states_at_fermi_level_with_spin_orbit_per_eV_per_atom": 1.07, "dimensions_of_bonding": 3, "is_polar": false, "nearest_neighbours_Å": {"Rh–Bi": 2.76, "Rh–Rh": 2.76}, "neighbours": {"Rh1": "12 Rh at 2.76 Å [cuboctahedron]", "Rh2": "10 Rh at 2.76 Å and 2 Bi at 2.76 Å [cuboctahedron]", "Bi": "12 Rh at 2.76 Å [cuboctahedron]"}, "lowest_mixture_of_other_formulas": [{"formula": "Rh", "share_of_atoms": 0.75}, {"formula": "RhBi", "space_group": "P6_3/mmc", "share_of_atoms": 0.25, "formation_energy_eV_per_atom": -0.192, "structure_is_from": "the Materials Project"}], "energy_above_that_mixture_meV_per_atom": 91}, "structure": {"cell": {"a": 7.799}, "sites": [["Rh", "4a", 0, 0, 0], ["Rh", "24d", 0, 0.25, 0.25], ["Bi", "4b", 0.5, 0.5, 0.5]], "relaxed_in": "r²SCAN", "before_relaxation": {"source": "a calculated one from the Alexandria database", "space_group": "Fm-3m", "cell": {"a": 7.879}, "sites": [["Rh", "4a", 0, 0, 0], ["Rh", "24d", 0, 0.25, 0.25], ["Bi", "4b", 0.5, 0.5, 0.5]]}}, "notes_on_the_results": {"notes": ["No lower state came from starting with parallel or opposed spins. The first, coarse run had moments, which died in the relaxation."]}, "run_times": {"relaxation_and_ground_state": ["The learned potential PET-MAD, first guess at the structure, which DFT may not use (8 atoms): 10 s on 4 vCPUs (Intel Xeon).", "r²SCAN single point, 12 runs (8 atoms): from 6 s (7×7×7 k-mesh, light settings) to 24 s (7×7×7 k-mesh, spin-polarised, light settings) on 4 vCPUs (Intel Xeon), summing to 2.7 min.", "r²SCAN single point, 3 runs (16 atoms, spin-polarised, light settings): from 10 s (256 k-points) to 14 s (216 k-points) on 16 vCPUs, summing to 35 s.", "r²SCAN relaxation, 2 runs (8 atoms, 7×7×7 k-mesh, spin-polarised): 20 s (4 steps) and 24 s (5 steps) on 4 vCPUs (Intel Xeon).", "r²SCAN single point with band energies (8 atoms, 7×7×7 k-mesh, bands at 72 k-points): 16 s on 4 vCPUs (Intel Xeon).", "r²SCAN single point with density of states (8 atoms, 6×6×6 k-mesh, 12×12×12 k-mesh for the density of states): 10 s on 4 vCPUs (Intel Xeon).", "r²SCAN+SOC single point with density of states (8 atoms, 6×6×6 k-mesh, 12×12×12 k-mesh for the density of states): 8 s on 16 vCPUs (AMD EPYC).", "Together these used 28 vCPU-minutes."]}}